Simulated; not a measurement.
{"formula": "CrNb3S6", "space_group": "P6_322", "property": "surface energy and work function", "of": {"face": "(1 0 -1 1)", "terminations": ["Nb, with S at 0.20 Å, S at 0.62 Å, Nb at 0.77 Å, S at 0.98 Å and Cr at 1.18 Å beneath it as cut", "S, with S at 0.45 Å, Nb at 0.61 Å, S at 0.78 Å, S at 1.23 Å, Nb at 1.37 Å, S at 1.57 Å, S at 1.99 Å, Nb at 2.14 Å, S at 2.35 Å and Cr at 2.54 Å beneath it as cut"]}, "method": {"name": "r²SCAN on a slab", "program": "dft", "known_error": "In our r²SCAN tests on four faces of Fe and Ni, work functions were 0.25 to 1.0 eV too low, and Fe's mean surface energy matched measurement; other magnets' are untested."}, "notes": ["Those differ slightly, which adds to the error of any difference between the runs, and can by itself fail a check.", "The slab was started in the crystal's magnetic order, and no other was tried at the face.", "The surface stress is rough: in our test on one face of a metal, it went from 0.8 to 1.9 N/m with the mesh and the thickness.", "The moments are sizes, for each element's outermost atoms, however deep those lie. Each is within a sphere whose radius is about 0.4 of its atom's shortest bond, so a change in that bond at the face changes the value by that alone.", "The cut breaks 11.8 Nb–S (2.47 to 2.51 Å), 10.5 Nb–Nb (3.34 Å) and 2.6 Cr–S (2.42 Å) bonds per nm², for the two new faces together.", "The slab's two sides differ, so its energy and stress are their means, and any pair of numbers is in the order of the terminations.", "The slab is bare and stoichiometric. A learned potential (PET-OMat) chose its cut and starting positions, from which r²SCAN relaxed it, with its middle held. A reconstruction may have been missed, and no other thickness was tried.", "The remaining notes are on the crystal's structure and ground state.", "Without a U, r²SCAN can turn an insulating sulfide or selenide with moments into a metal, as r²SCAN did GaV₄S₈ in our tests, though most such metals had no gap in HSE06 either.", "r²SCAN can give a metal moments that are too large, or that the real one lacks, and can choose the wrong order."], "caution": "Some of these results are doubtful; see the notes after them.", "values": {"mean_surface_energy_J_per_m2": 1.5, "work_function_eV": [3.91, 5.04], "mean_tensile_surface_stress_averaged_over_directions_N_per_m": 0.6, "outer_atoms_move_out_from_slab_middle_A": [{"Nb": -0.34}, {"S": 0.07}], "moment_within_spheres_of_topmost_atoms_μB": [{"Cr": 3.21}, {"Cr": 2.68}], "their_moment_within_spheres_in_the_crystal_μB": [{"Cr": 2.84}, {"Cr": 2.84}]}, "structure": {"cell": {"a": 5.786, "c": 12.206}, "sites": [["Cr", "2c", "1/3", "2/3", 0.25], ["Nb", "2a", 0, 0, 0], ["Nb", "4f", "1/3", "2/3", 0.5036], ["S", "12i", 0.0035, 0.3349, 0.1288]], "relaxed_in": "r²SCAN", "starting_structure": "a calculated one from the Materials Project", "slab": {"atoms": 60, "thickness_A": 13.9, "surface_cell": {"a": 5.79, "b": 13.51, "gamma": 77.6}}}, "ground_state": {"method": "r²SCAN", "program": "dft", "energy_above_hull_meV_per_atom": 0, "magnetic_order": "ferromagnetic"}, "notes_on_the_results": {"notes": ["The final run, on a finer mesh than the relaxation's, leaves forces of up to 0.18 eV/Å, so the moves are rough.", "Another cut of this face gives 1.49 J/m², as the mean of its two sides."]}, "run_times": {"this_property": ["The learned potential PET-OMat, first guess at the structure, which DFT may not use (20 atoms): 10 s on 4 vCPUs (Intel Xeon).", "The learned potential PET-OMat, screening and relaxations of candidate slabs, 4 runs: from 46 s (at most 96 atoms, 1 face) to 3.1 min (at most 96 atoms, 8 faces) on 16 vCPUs, summing to 6.5 min.", "r²SCAN relaxation in a fixed cell, 4 runs (spin-polarised, cell with vacuum): from 26 s (20 atoms, 49 k-points, 4 steps) to 3.4 min (60 atoms, 21 k-points, 7 steps) on 16 vCPUs (AMD EPYC), summing to 8.7 min.", "r²SCAN single point, 10 runs (spin-polarised): from 43 s (20 atoms, 100 k-points, cell with vacuum) to 7.7 min (60 atoms, 40 k-points, cell with vacuum) on 16 vCPUs (AMD EPYC), summing to 34 min.", "r²SCAN relaxation in a fixed cell, 2 runs (60 atoms, 21 k-points, spin-polarised, cell with vacuum): 45 min (6 steps) and 79 min (8 steps) on 16 vCPUs (AMD EPYC).", "Together these used 46 vCPU-hours.", "These runs were for 6 cuts of its faces together."]}}